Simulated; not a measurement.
{"material": "amorphous SiO₂/largely crystalline HfO₂ with an oxide layer of B", "family": "dipole layers between amorphous silica and largely crystalline hafnia", "design": {"dopant": "B", "codopant": null, "share": 50}, "added_cations_1e14_per_cm2": {"B": 7.26}, "method": "Learned potentials made this structure. NEP89 quenched the two films, and PET-MAD relaxed them, and then, with every mass set to 25 u, melted the middle of the stack at 5000 K, held it at 3200 K for 4.5 ps, cooled it to 1400 K in 9 ps and then to 100 K, and relaxed it. r²SCAN at 500 eV (PAW, Γ point, dipole correction) then relaxed it for up to 12 steps, towards 0.12 eV/Å. Atoms tagged 0 stayed where the potentials put them, and those tagged 2 moved as one body. A threshold shift is the vacuum step of a blank, which is the same stack with a layer of HfO₂, less this stack's.", "check_against_measurements": "This method missed its check: for six elements, differences between mean shifts were 0.32 V off, where 0.25 was allowed and predicting no change gives 0.44. That supports a large change's direction, and not its size. The other quantities are unchecked. No measured shift was compared for B.", "limits": "There is no silicon channel, gate metal or fixed charge, and the layer was put at the interface by hand. The potentials have no explicit long-range electrostatics. PET-MAD's energies favour large dipoles more than r²SCAN's do, so it probably exaggerates differences between layers. The slab's free faces can set its gap.", "note": "This is one small glass. Its step scatters by about 0.8 V from glass to glass, so only the mean of many is a prediction. A state's shares are as the DFT code divides it among the atoms, and another division would give other shares.", "caution": "Some of these results are doubtful; see the notes after them.", "zero_of_the_shifts": "The blank only adds HfO₂ to HfO₂, which should shift nothing, yet its vacuum step lies 0.26 ± 0.05 V from that of the stack with no layer, for an unknown cause. So the zero of these shifts is unsure by about that much, and those from the blank were mostly more negative than the measured ones. This layer's mean shift is negative from the blank and positive from the stack with no layer, so the calculation doesn't show which way it moves a threshold.", "threshold_shift_of_all_cells_V": {"mean": -0.07, "standard_error": 0.08, "cells": 127, "mean_from_the_stack_with_no_layer": 0.189}, "r2SCAN": {"vacuum_step_hafnia_less_silica_eV": -2.061, "slab_gap_eV": 3.85, "highest_filled_state_shares": {"Si": 0.01, "O": 0.93, "Hf": 0.02, "B": 0.04}, "lowest_empty_state_shares": {"Si": 0.0, "O": 0.39, "Hf": 0.61, "B": 0.0}, "threshold_shift_V": 1.21, "largest_force_left_eV_per_angstrom": 0.107, "dopants": {"B": {"effective_coordination_number": 3.04, "oxygen_bond_angstrom": 1.383, "share_of_its_oxygens_on_Si": 0.16, "share_of_its_oxygens_on_Hf": 0.68}}, "Si_O_Si_bridges": 46, "oxygens_on_one_Si": 4, "O_O_bonds": 0}, "structure_from_the_learned_potentials": {"cell_angstrom": [10.5, 10.5, 29.0], "elements": "Si O Si O O O O O O Si O O O O Si Si O Si O Si O O O O Si O Si Si O O Si O O Si Si Si O O O Si O Si O O O Si Si Si Si O O O O O O O O O O O Si Si O O Si O O Si O O O O O O O Hf Hf O O Hf O O O Hf O O Hf O Hf O O Hf O Hf O O Hf Hf O O Hf O O Hf O O O O Hf Hf Hf O O O O O Hf O Hf O O O O O O O O Hf Hf O O O Hf Hf Hf O O O O O O Hf Hf O B O O O B O O O B O O O O B B B O O B B", "tags": "00010100001101010001111001111001111101100101001000011001000111011110001111212111112121212121211111221211212122221112212222211211122122121222122211111111111111111111", "positions_angstrom": [[9.522, 5.212, 6.646], [1.116, 10.161, 7.857], [8.882, 2.516, 6.64], [1.955, 9.994, 12.22], [2.77, 6.05, 5.814], [8.201, 3.292, 12.349], [8.828, 3.955, 5.862], [6.67, 3.954, 9.212], [2.35, 8.626, 5.932], [1.227, 9.735, 6.267], [0.26, 8.053, 12.809], [9.687, 5.45, 12.767], [7.623, 1.512, 6.372], [4.444, 8.212, 10.361], [9.323, 7.994, 6.586], [3.409, 4.427, 9.375], [2.025, 3.406, 5.551], [4.542, 7.228, 9.097], [2.175, 1.933, 7.602], [2.964, 0.42, 11.374], [8.409, 0.992, 10.749], [0.808, 1.852, 9.776], [2.617, 1.975, 11.708], [5.944, 7.46, 8.278], [6.15, 8.318, 6.898], [4.373, 10.375, 11.917], [9.619, 7.0, 12.323], [9.834, 8.128, 9.704], [2.821, 0.285, 9.741], [8.635, 5.38, 8.014], [1.447, 2.0, 6.145], [6.351, 9.948, 10.525], [6.174, 2.188, 11.184], [6.961, 8.077, 13.802], [9.48, 4.134, 11.856], [1.476, 2.827, 10.926], [1.71, 0.561, 5.424], [4.272, 3.099, 9.66], [5.808, 8.167, 12.607], [3.375, 7.465, 6.382], [9.518, 6.581, 5.804], [7.601, 1.861, 11.888], [7.717, 8.217, 6.478], [4.298, 5.739, 9.704], [3.365, 7.484, 8.008], [2.111, 4.739, 6.528], [0.456, 9.498, 12.093], [8.258, 4.146, 8.989], [6.875, 0.624, 7.539], [3.033, 4.495, 7.823], [9.944, 7.774, 8.092], [6.888, 9.506, 14.5], [0.323, 3.252, 11.953], [5.924, 9.937, 6.991], [8.842, 2.826, 8.237], [8.382, 8.688, 10.102], [4.935, 7.755, 5.927], [0.576, 4.932, 7.026], [10.242, 9.147, 5.898], [0.26, 9.286, 10.449], [7.833, 10.178, 9.974], [5.797, 2.658, 9.668], [5.98, 1.523, 8.531], [9.897, 6.859, 10.701], [5.275, 9.126, 11.413], [9.114, 4.389, 10.31], [8.255, 7.624, 12.923], [1.67, 0.915, 8.754], [10.326, 1.927, 6.268], [8.086, 10.448, 8.384], [2.092, 4.2, 10.292], [10.027, 0.092, 12.87], [5.316, 2.002, 15.587], [10.137, 6.258, 17.756], [1.462, 4.581, 23.571], [6.63, 2.14, 19.362], [8.468, 6.026, 22.041], [9.848, 3.886, 18.529], [8.459, 1.406, 19.851], [10.153, 7.54, 19.389], [9.19, 3.998, 15.698], [4.732, 10.018, 16.097], [6.71, 2.19, 21.565], [8.612, 4.856, 17.351], [1.456, 2.138, 23.509], [5.051, 5.901, 16.184], [3.211, 3.434, 23.148], [3.032, 8.815, 17.885], [6.712, 3.44, 23.152], [4.055, 7.845, 15.197], [4.965, 9.832, 23.568], [10.332, 2.156, 19.382], [10.209, 7.433, 21.55], [3.152, 7.496, 19.407], [4.955, 3.506, 19.717], [10.24, 8.992, 17.828], [6.758, 0.53, 15.801], [1.43, 10.151, 18.338], [6.715, 10.16, 21.755], [8.468, 9.838, 23.566], [3.329, 2.325, 19.41], [3.215, 4.904, 21.756], [1.381, 8.686, 19.757], [6.748, 7.491, 19.436], [10.212, 10.16, 21.744], [6.954, 6.265, 17.509], [3.21, 2.183, 21.56], [8.256, 8.764, 18.908], [4.966, 0.775, 22.046], [10.215, 8.687, 23.134], [1.463, 0.772, 22.033], [10.204, 2.187, 21.554], [0.16, 1.096, 17.815], [1.673, 3.425, 19.349], [8.424, 6.36, 19.923], [8.464, 2.145, 23.517], [4.966, 6.023, 22.044], [7.028, 3.805, 18.226], [3.217, 8.686, 23.138], [6.726, 7.438, 21.559], [3.219, 7.432, 21.555], [3.217, 10.156, 21.747], [4.959, 4.584, 23.576], [1.32, 6.235, 19.863], [5.033, 8.67, 19.538], [1.465, 7.39, 23.504], [4.92, 0.937, 19.921], [1.26, 4.973, 18.153], [5.144, 4.856, 18.17], [8.475, 7.394, 23.516], [6.714, 4.911, 21.762], [4.21, 3.208, 17.378], [8.463, 0.779, 22.039], [1.464, 6.018, 22.037], [4.694, 10.143, 18.188], [4.958, 2.141, 23.522], [1.499, 0.934, 19.975], [4.97, 7.391, 23.514], [8.464, 4.589, 23.573], [10.214, 4.905, 21.752], [5.151, 6.173, 19.796], [6.72, 8.688, 23.144], [10.211, 3.434, 23.144], [1.466, 9.832, 23.559], [9.002, 2.668, 15.336], [8.02, 2.022, 15.963], [3.108, 0.866, 18.018], [8.24, 9.882, 16.749], [4.359, 2.816, 15.99], [6.865, 6.958, 15.034], [6.334, 0.805, 17.877], [2.933, 5.771, 15.062], [6.236, 6.851, 16.306], [3.516, 3.472, 15.119], [3.19, 5.83, 18.196], [9.768, 1.96, 14.39], [1.642, 4.299, 16.357], [9.269, 1.004, 13.548], [8.867, 9.324, 17.731], [4.805, 8.676, 15.976], [7.869, 1.026, 13.27], [5.731, 8.108, 16.866], [2.669, 4.47, 15.502], [3.991, 6.489, 15.451]]}, "structure_after_r2SCAN": {"cell_angstrom": [10.5, 10.5, 29.0], "elements": "Si O Si O O O O O O Si O O O O Si Si O Si O Si O O O O Si O Si Si O O Si O O Si Si Si O O O Si O Si O O O Si Si Si Si O O O O O O O O O O O Si Si O O Si O O Si O O O O O O O Hf Hf O O Hf O O O Hf O O Hf O Hf O O Hf O Hf O O Hf Hf O O Hf O O Hf O O O O Hf Hf Hf O O O O O Hf O Hf O O O O O O O O Hf Hf O O O Hf Hf Hf O O O O O O Hf Hf O B O O O B O O O B O O O O B B B O O B B", "tags": "00010100001101010001111001111001111101100101001000011001000111011110001111212111112121212121211111221211212122221112212222211211122122121222122211111111111111111111", "positions_angstrom": [[9.522, 5.212, 6.646], [1.116, 10.161, 7.857], [8.882, 2.516, 6.64], [1.9, 10.023, 12.258], [2.77, 6.05, 5.814], [8.232, 3.145, 12.409], [8.828, 3.955, 5.862], [6.67, 3.954, 9.212], [2.35, 8.626, 5.932], [1.227, 9.735, 6.267], [0.344, 7.884, 12.75], [9.768, 5.325, 12.746], [7.623, 1.512, 6.372], [4.312, 8.305, 10.242], [9.323, 7.994, 6.586], [3.4, 4.437, 9.378], [2.025, 3.406, 5.551], [4.542, 7.228, 9.097], [2.175, 1.933, 7.602], [2.963, 0.38, 11.386], [8.403, 0.974, 10.723], [0.807, 1.838, 9.775], [2.66, 1.947, 11.69], [5.944, 7.46, 8.278], [6.15, 8.318, 6.898], [4.362, 10.28, 11.933], [9.701, 6.845, 12.235], [9.863, 8.07, 9.689], [2.811, 0.268, 9.752], [8.635, 5.38, 8.014], [1.447, 2.0, 6.145], [6.35, 9.915, 10.483], [6.148, 2.174, 11.164], [6.894, 7.757, 13.454], [9.489, 4.002, 11.875], [1.503, 2.791, 10.925], [1.71, 0.561, 5.424], [4.264, 3.107, 9.638], [5.796, 7.863, 12.232], [3.375, 7.465, 6.382], [9.518, 6.581, 5.804], [7.553, 1.792, 11.852], [7.717, 8.217, 6.478], [4.292, 5.748, 9.724], [3.365, 7.484, 8.008], [2.111, 4.739, 6.528], [0.482, 9.348, 12.051], [8.258, 4.146, 8.989], [6.875, 0.624, 7.539], [3.033, 4.495, 7.823], [9.944, 7.774, 8.092], [6.724, 9.184, 14.11], [0.335, 3.133, 11.965], [5.924, 9.937, 6.991], [8.842, 2.826, 8.237], [8.442, 8.682, 10.125], [4.935, 7.755, 5.927], [0.576, 4.932, 7.026], [10.242, 9.147, 5.898], [0.362, 9.157, 10.415], [7.843, 10.146, 9.96], [5.785, 2.666, 9.648], [5.98, 1.523, 8.531], [9.936, 6.751, 10.614], [5.242, 9.07, 11.303], [9.071, 4.306, 10.352], [8.294, 7.434, 12.729], [1.67, 0.915, 8.754], [10.326, 1.927, 6.268], [8.086, 10.448, 8.384], [2.087, 4.184, 10.304], [9.843, -0.228, 12.755], [5.094, 1.688, 14.882], [9.848, 5.825, 17.187], [1.136, 4.066, 22.965], [6.305, 1.697, 18.782], [8.141, 5.512, 21.435], [9.533, 3.442, 18.011], [8.13, 0.916, 19.246], [9.846, 7.069, 18.802], [8.971, 3.748, 15.276], [4.444, 9.658, 15.454], [6.384, 1.676, 20.959], [8.266, 4.486, 16.931], [1.129, 1.623, 22.903], [4.749, 5.548, 15.587], [2.885, 2.919, 22.542], [2.736, 8.335, 17.265], [6.386, 2.926, 22.546], [3.829, 7.474, 14.504], [4.639, 9.317, 22.962], [10.006, 1.667, 18.763], [9.883, 6.918, 20.944], [2.841, 7.021, 18.802], [4.57, 3.028, 19.11], [9.904, 8.55, 17.287], [6.545, 0.304, 15.257], [1.132, 9.674, 17.708], [6.389, 9.646, 21.149], [8.142, 9.324, 22.96], [2.999, 1.812, 18.82], [2.889, 4.39, 21.15], [1.09, 8.202, 19.142], [6.414, 7.026, 18.866], [9.886, 9.645, 21.138], [6.57, 5.866, 17.002], [2.884, 1.669, 20.954], [7.912, 8.291, 18.338], [4.639, 0.26, 21.44], [9.889, 8.172, 22.528], [1.137, 0.257, 21.427], [9.878, 1.672, 20.948], [-0.115, 0.648, 17.195], [1.364, 2.918, 18.693], [8.11, 5.849, 19.302], [8.137, 1.63, 22.911], [4.639, 5.508, 21.438], [6.691, 3.43, 17.782], [2.89, 8.171, 22.532], [6.399, 6.924, 20.953], [2.892, 6.917, 20.949], [2.891, 9.642, 21.141], [4.633, 4.069, 22.97], [1.004, 5.741, 19.267], [4.719, 8.198, 18.938], [1.138, 6.876, 22.898], [4.607, 0.436, 19.326], [0.941, 4.494, 17.537], [4.796, 4.398, 17.584], [8.149, 6.88, 22.91], [6.388, 4.396, 21.156], [3.945, 2.787, 16.7], [8.137, 0.264, 21.433], [1.138, 5.503, 21.431], [4.403, 9.663, 17.548], [4.632, 1.626, 22.916], [1.168, 0.423, 19.368], [4.644, 6.876, 22.908], [8.138, 4.074, 22.967], [9.888, 4.39, 21.146], [4.802, 5.7, 19.225], [6.394, 8.174, 22.538], [9.884, 2.92, 22.538], [1.14, 9.317, 22.953], [8.814, 2.388, 15.098], [7.79, 1.811, 15.744], [2.813, 0.389, 17.404], [7.968, 9.63, 16.295], [4.1, 2.46, 15.311], [6.697, 6.585, 14.603], [5.949, 0.458, 17.263], [2.655, 5.415, 14.432], [5.925, 6.474, 15.786], [3.237, 3.113, 14.464], [2.863, 5.371, 17.596], [9.667, 1.603, 14.304], [1.367, 3.923, 15.719], [9.154, 0.698, 13.445], [8.547, 8.931, 17.21], [4.538, 8.322, 15.311], [7.727, 0.824, 13.178], [5.401, 7.757, 16.277], [2.391, 4.109, 14.862], [3.723, 6.127, 14.81]]}, "notes_on_the_results": {"known_limit": "The melt's height was fixed by an assumed volume for each oxide, mostly near its crystal's, so the added thickness largely repeats that input, and says little about which volumes suit a glass. Also, the blank's own HfO₂ opens about two Si–O–Si bridges a cell, and leaves about four more oxygens on one Si, so a gain in bridges against the blank needn't mean that a layer makes any. "}, "run_times": ["melt and quench of 2 cells with the learned potential PET-MAD, 64 runs (164 atoms): 2,351 to 4,803 s each on 4 vCPUs (AMD EPYC, Intel Xeon).", "r²SCAN relaxation, 128 runs (164 atoms): 96 to 655 s each on 16 vCPUs (AMD EPYC, Intel Xeon).", "HSE06 single point, 4 runs (164 atoms): 414 to 902 s each on 16 vCPUs (AMD EPYC, Intel Xeon)."]}